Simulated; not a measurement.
{"formula": "MnScO3", "space_group": "P6_3cm", "property": "shifts of the vibrations at Γ with pressure", "method": {"name": "harmonic modes at Γ, from force constants by displacements in r²SCAN+U, in cells with 2% less and more volume, with the shape and atoms relaxed, in the same magnetic order", "program": "The DFT code, with our own scripts for the modes and their slopes", "known_error": "We haven't tested a magnet's slopes against measurement, but in 14 insulators without moments, half of 62 measured slopes, all under 10 cm⁻¹ per GPa, were met within 0.4."}, "notes": ["A Grüneisen parameter is −d ln ν/d ln V, and a slope is that times the frequency over the bulk modulus, both at zero pressure and 0 K.", "In our tests, two codes' Grüneisen parameters differed by up to 0.15 for lines above 170 cm⁻¹, and mostly by up to 0.4 for those from 90 to 150, and none under 90 was compared. For a line near 90 cm⁻¹ that pressure softens fast, they were −5.9 and −4.4.", "Polar modes are taken at their transverse frequencies.", "The magnetic order lowers the symmetry, and so splits some lines. Their means are given.", "The remaining notes are on the crystal's structure and ground state.", "In our tests on oxides, the gap in r²SCAN with a U missed measured ones by 0.5 eV on average, and was about as often too wide as too narrow.", "r²SCAN+U can choose the wrong magnetic order, or give one to a crystal that really has none."], "structure": {"cell": {"a": 5.838, "c": 11.18}, "sites": [["Mn", "6c", 0.3331, 0, 0], ["Sc", "2a", 0, 0, 0.2247], ["Sc", "4b", "1/3", "2/3", 0.2703], ["O", "2a", 0, 0, 0.0319], ["O", "4b", "1/3", "2/3", 0.4736], ["O", "6c", 0.3017, 0, 0.832], ["O", "6c", 0.366, 0, 0.1671]], "relaxed_in": "r²SCAN+U (U = 1.7 eV on Mn)", "starting_structure": "a calculated one from the Materials Project"}, "values": {"highest_mode_slope_cm-1_per_GPa": 4.6, "highest_mode_gruneisen_parameter": 1.14, "least_gruneisen_parameter_of_modes_from_50_cm-1": -0.6, "modes": [{"frequency_cm-1": 122, "symmetry": "E2", "allowed_in": "Raman", "gruneisen_parameter": -0.2, "slope_cm-1_per_GPa": -0.1, "kinetic_energy_and_motion": "Sc 52%, O 25%, Mn 23%"}, {"frequency_cm-1": 146, "symmetry": "E2", "allowed_in": "Raman", "gruneisen_parameter": 0.1, "slope_cm-1_per_GPa": 0.1, "kinetic_energy_and_motion": "Mn 77%, O 22%"}, {"frequency_cm-1": 147, "symmetry": "E1", "allowed_in": "Raman and infrared", "gruneisen_parameter": -0.6, "slope_cm-1_per_GPa": -0.5, "kinetic_energy_and_motion": "Mn 79%, O 19%"}, {"frequency_cm-1": 155, "symmetry": "E2", "allowed_in": "Raman", "gruneisen_parameter": 0.1, "slope_cm-1_per_GPa": 0.1, "kinetic_energy_and_motion": "Mn 58%, Sc 21%, O 20%"}, {"frequency_cm-1": 170, "symmetry": "A2", "allowed_in": "neither Raman nor infrared", "gruneisen_parameter": 0.98, "slope_cm-1_per_GPa": 0.9, "kinetic_energy_and_motion": "Sc 70%, Mn 24%"}, {"frequency_cm-1": 192, "symmetry": "E1", "allowed_in": "Raman and infrared", "gruneisen_parameter": 1.19, "slope_cm-1_per_GPa": 1.2, "kinetic_energy_and_motion": "Sc 51%, Mn 43%"}, {"frequency_cm-1": 192, "symmetry": "B2", "allowed_in": "neither Raman nor infrared", "gruneisen_parameter": 1.31, "slope_cm-1_per_GPa": 1.4, "kinetic_energy_and_motion": "Sc 64%, Mn 28%"}, {"frequency_cm-1": 196, "symmetry": "B1", "allowed_in": "neither Raman nor infrared", "gruneisen_parameter": 1.86, "slope_cm-1_per_GPa": 2.0, "kinetic_energy_and_motion": "Sc 90%"}, {"frequency_cm-1": 216, "symmetry": "B2", "allowed_in": "neither Raman nor infrared", "gruneisen_parameter": 2.11, "slope_cm-1_per_GPa": 2.5, "kinetic_energy_and_motion": "Mn 59%, O 39%"}, {"frequency_cm-1": 224, "symmetry": "B1", "allowed_in": "neither Raman nor infrared", "gruneisen_parameter": 2.28, "slope_cm-1_per_GPa": 2.7, "kinetic_energy_and_motion": "O 95%"}, {"frequency_cm-1": 226, "symmetry": "A1", "allowed_in": "Raman and infrared", "gruneisen_parameter": 2.78, "slope_cm-1_per_GPa": 3.4, "kinetic_energy_and_motion": "Sc 70%, O 30%"}, {"frequency_cm-1": 229, "symmetry": "E2", "allowed_in": "Raman", "gruneisen_parameter": 1.47, "slope_cm-1_per_GPa": 1.8, "kinetic_energy_and_motion": "Mn 50%, Sc 35%"}, {"frequency_cm-1": 237, "symmetry": "E1", "allowed_in": "Raman and infrared", "gruneisen_parameter": 1.25, "slope_cm-1_per_GPa": 1.6, "kinetic_energy_and_motion": "Mn 53%, Sc 35%"}, {"frequency_cm-1": 261, "symmetry": "A1", "allowed_in": "Raman and infrared", "gruneisen_parameter": 1.31, "slope_cm-1_per_GPa": 1.8, "kinetic_energy_and_motion": "O 68%, Sc 30%"}, {"frequency_cm-1": 272, "symmetry": "A2", "allowed_in": "neither Raman nor infrared", "gruneisen_parameter": 2.62, "slope_cm-1_per_GPa": 3.8, "kinetic_energy_and_motion": "O 50%, Mn 34%, Sc 16%"}, {"frequency_cm-1": 275, "symmetry": "B2", "allowed_in": "neither Raman nor infrared", "gruneisen_parameter": 1.89, "slope_cm-1_per_GPa": 2.8, "kinetic_energy_and_motion": "O 61%, Mn 25%"}, {"frequency_cm-1": 284, "symmetry": "A1", "allowed_in": "Raman and infrared", "gruneisen_parameter": 1.83, "slope_cm-1_per_GPa": 2.8, "kinetic_energy_and_motion": "Mn 81%"}, {"frequency_cm-1": 288, "symmetry": "B2", "allowed_in": "neither Raman nor infrared", "gruneisen_parameter": 1.21, "slope_cm-1_per_GPa": 1.9, "kinetic_energy_and_motion": "Sc 72%, O 21%"}, {"frequency_cm-1": 290, "symmetry": "E2", "allowed_in": "Raman", "gruneisen_parameter": 2.09, "slope_cm-1_per_GPa": 3.2, "kinetic_energy_and_motion": "Sc 62%, O 32%"}, {"frequency_cm-1": 299, "symmetry": "B1", "allowed_in": "neither Raman nor infrared", "gruneisen_parameter": 1.44, "slope_cm-1_per_GPa": 2.3, "kinetic_energy_and_motion": "Mn 86%"}, {"frequency_cm-1": 301, "symmetry": "A2", "allowed_in": "neither Raman nor infrared", "gruneisen_parameter": 1.56, "slope_cm-1_per_GPa": 2.5, "kinetic_energy_and_motion": "O 84%"}, {"frequency_cm-1": 301, "symmetry": "E1", "allowed_in": "Raman and infrared", "gruneisen_parameter": 1.81, "slope_cm-1_per_GPa": 2.9, "kinetic_energy_and_motion": "Sc 91%"}, {"frequency_cm-1": 320, "symmetry": "E2", "allowed_in": "Raman", "gruneisen_parameter": 1.9, "slope_cm-1_per_GPa": 3.2, "kinetic_energy_and_motion": "Sc 70%, O 25%"}, {"frequency_cm-1": 320, "symmetry": "E1", "allowed_in": "Raman and infrared", "gruneisen_parameter": 1.66, "slope_cm-1_per_GPa": 2.9, "kinetic_energy_and_motion": "Sc 62%, O 26%"}, {"frequency_cm-1": 327, "symmetry": "E2", "allowed_in": "Raman", "gruneisen_parameter": 2.2, "slope_cm-1_per_GPa": 3.9, "kinetic_energy_and_motion": "O 57%, Sc 36%"}, {"frequency_cm-1": 344, "symmetry": "E1", "allowed_in": "Raman and infrared", "gruneisen_parameter": 1.82, "slope_cm-1_per_GPa": 3.4, "kinetic_energy_and_motion": "O 89%"}, {"frequency_cm-1": 353, "symmetry": "B2", "allowed_in": "neither Raman nor infrared", "gruneisen_parameter": 1.67, "slope_cm-1_per_GPa": 3.2, "kinetic_energy_and_motion": "O 67%, Sc 21%"}, {"frequency_cm-1": 354, "symmetry": "E1", "allowed_in": "Raman and infrared", "gruneisen_parameter": 2.49, "slope_cm-1_per_GPa": 4.7, "kinetic_energy_and_motion": "O 72%, Mn 19%; stretches Mn–O"}, {"frequency_cm-1": 358, "symmetry": "A1", "allowed_in": "Raman and infrared", "gruneisen_parameter": 1.41, "slope_cm-1_per_GPa": 2.7, "kinetic_energy_and_motion": "Sc 43%, O 42%, Mn 15%"}, {"frequency_cm-1": 368, "symmetry": "E2", "allowed_in": "Raman", "gruneisen_parameter": 1.84, "slope_cm-1_per_GPa": 3.6, "kinetic_energy_and_motion": "O 73%, Mn 18%"}, {"frequency_cm-1": 389, "symmetry": "E2", "allowed_in": "Raman", "gruneisen_parameter": 1.9, "slope_cm-1_per_GPa": 4.0, "kinetic_energy_and_motion": "O 84%; stretches Mn–O"}, {"frequency_cm-1": 395, "symmetry": "E1", "allowed_in": "Raman and infrared", "gruneisen_parameter": 1.57, "slope_cm-1_per_GPa": 3.3, "kinetic_energy_and_motion": "O 90%"}, {"frequency_cm-1": 401, "symmetry": "A2", "allowed_in": "neither Raman nor infrared", "gruneisen_parameter": 0.82, "slope_cm-1_per_GPa": 1.8, "kinetic_energy_and_motion": "O 61%, Mn 37%"}, {"frequency_cm-1": 403, "symmetry": "B2", "allowed_in": "neither Raman nor infrared", "gruneisen_parameter": 0.65, "slope_cm-1_per_GPa": 1.4, "kinetic_energy_and_motion": "O 60%, Mn 34%"}, {"frequency_cm-1": 406, "symmetry": "E1", "allowed_in": "Raman and infrared", "gruneisen_parameter": 1.71, "slope_cm-1_per_GPa": 3.7, "kinetic_energy_and_motion": "O 83%"}, {"frequency_cm-1": 410, "symmetry": "E2", "allowed_in": "Raman", "gruneisen_parameter": 1.76, "slope_cm-1_per_GPa": 3.9, "kinetic_energy_and_motion": "O 78%, Mn 17%"}, {"frequency_cm-1": 428, "symmetry": "B1", "allowed_in": "neither Raman nor infrared", "gruneisen_parameter": 1.07, "slope_cm-1_per_GPa": 2.5, "kinetic_energy_and_motion": "O 99%"}, {"frequency_cm-1": 431, "symmetry": "E1", "allowed_in": "Raman and infrared", "gruneisen_parameter": 1.7, "slope_cm-1_per_GPa": 3.9, "kinetic_energy_and_motion": "O 88%"}, {"frequency_cm-1": 443, "symmetry": "A1", "allowed_in": "Raman and infrared", "gruneisen_parameter": 0.7, "slope_cm-1_per_GPa": 1.7, "kinetic_energy_and_motion": "O 79%"}, {"frequency_cm-1": 448, "symmetry": "E2", "allowed_in": "Raman", "gruneisen_parameter": 1.35, "slope_cm-1_per_GPa": 3.2, "kinetic_energy_and_motion": "O 97%"}, {"frequency_cm-1": 470, "symmetry": "A1", "allowed_in": "Raman and infrared", "gruneisen_parameter": 1.3, "slope_cm-1_per_GPa": 3.3, "kinetic_energy_and_motion": "O 89%"}, {"frequency_cm-1": 474, "symmetry": "B2", "allowed_in": "neither Raman nor infrared", "gruneisen_parameter": 0.97, "slope_cm-1_per_GPa": 2.5, "kinetic_energy_and_motion": "O 84%"}, {"frequency_cm-1": 480, "symmetry": "A1", "allowed_in": "Raman and infrared", "gruneisen_parameter": 1.03, "slope_cm-1_per_GPa": 2.7, "kinetic_energy_and_motion": "O 55%, Mn 42%; stretches Mn–O"}, {"frequency_cm-1": 517, "symmetry": "E2", "allowed_in": "Raman", "gruneisen_parameter": 1.75, "slope_cm-1_per_GPa": 4.8, "kinetic_energy_and_motion": "O 98%; stretches Mn–O"}, {"frequency_cm-1": 523, "symmetry": "E1", "allowed_in": "Raman and infrared", "gruneisen_parameter": 1.6, "slope_cm-1_per_GPa": 4.5, "kinetic_energy_and_motion": "O 99%; stretches Mn–O"}, {"frequency_cm-1": 527, "symmetry": "B1", "allowed_in": "neither Raman nor infrared", "gruneisen_parameter": 0.99, "slope_cm-1_per_GPa": 2.8, "kinetic_energy_and_motion": "O 94%"}, {"frequency_cm-1": 535, "symmetry": "A2", "allowed_in": "neither Raman nor infrared", "gruneisen_parameter": 0.99, "slope_cm-1_per_GPa": 2.9, "kinetic_energy_and_motion": "O 99%"}, {"frequency_cm-1": 543, "symmetry": "E1", "allowed_in": "Raman and infrared", "gruneisen_parameter": 1.66, "slope_cm-1_per_GPa": 4.8, "kinetic_energy_and_motion": "O 95%; stretches Mn–O"}, {"frequency_cm-1": 545, "symmetry": "E2", "allowed_in": "Raman", "gruneisen_parameter": 1.6, "slope_cm-1_per_GPa": 4.7, "kinetic_energy_and_motion": "O 93%; stretches Mn–O"}, {"frequency_cm-1": 547, "symmetry": "B2", "allowed_in": "neither Raman nor infrared", "gruneisen_parameter": 1.0, "slope_cm-1_per_GPa": 2.9, "kinetic_energy_and_motion": "O 96%"}, {"frequency_cm-1": 582, "symmetry": "A1", "allowed_in": "Raman and infrared", "gruneisen_parameter": 1.45, "slope_cm-1_per_GPa": 4.5, "kinetic_energy_and_motion": "O 91%; stretches Mn–O"}, {"frequency_cm-1": 604, "symmetry": "E2", "allowed_in": "Raman", "gruneisen_parameter": 1.32, "slope_cm-1_per_GPa": 4.3, "kinetic_energy_and_motion": "O 82%, Mn 17%; stretches Mn–O"}, {"frequency_cm-1": 604, "symmetry": "E1", "allowed_in": "Raman and infrared", "gruneisen_parameter": 1.32, "slope_cm-1_per_GPa": 4.3, "kinetic_energy_and_motion": "O 80%, Mn 19%; stretches Mn–O"}, {"frequency_cm-1": 653, "symmetry": "E2", "allowed_in": "Raman", "gruneisen_parameter": 1.33, "slope_cm-1_per_GPa": 4.6, "kinetic_energy_and_motion": "O 100%; stretches Mn–O"}, {"frequency_cm-1": 653, "symmetry": "E1", "allowed_in": "Raman and infrared", "gruneisen_parameter": 1.33, "slope_cm-1_per_GPa": 4.7, "kinetic_energy_and_motion": "O 99%; stretches Mn–O"}, {"frequency_cm-1": 689, "symmetry": "A1", "allowed_in": "Raman and infrared", "gruneisen_parameter": 1.24, "slope_cm-1_per_GPa": 4.6, "kinetic_energy_and_motion": "O 100%; stretches Mn–O"}, {"frequency_cm-1": 710, "symmetry": "B2", "allowed_in": "neither Raman nor infrared", "gruneisen_parameter": 1.24, "slope_cm-1_per_GPa": 4.7, "kinetic_energy_and_motion": "O 85%; stretches Mn–O"}, {"frequency_cm-1": 756, "symmetry": "B2", "allowed_in": "neither Raman nor infrared", "gruneisen_parameter": 1.14, "slope_cm-1_per_GPa": 4.6, "kinetic_energy_and_motion": "O 78%, Mn 22%; stretches Mn–O"}], "bulk_modulus_GPa": 186, "percent_change_of_axes_for_1_percent_of_volume": {"a": 0.39, "c": 0.23}}, "ground_state": {"method": "r²SCAN+U", "program": "dft", "energy_above_hull_meV_per_atom": 0, "magnetic_order": "ferrimagnetic"}, "notes_on_the_results": {"notes": ["A separate calculation of its harmonic spectrum, by frozen waves, found no imaginary mode at its own wavevectors."]}, "run_times": {"this_property": ["r²SCAN+U relaxation in a fixed cell, 8 runs (30 atoms, 120 k-points, spin-polarised): from 49 s (2 steps) to 2.1 min (5 steps) on 16 vCPUs (AMD EPYC), summing to 12 min.", "r²SCAN+U finite-difference Γ-point phonons with their ground state, 3 runs (30 atoms, 81 k-points, spin-polarised): 21 to 22 min each on 16 vCPUs (AMD EPYC), summing to 66 min.", "Together these used 21 vCPU-hours."]}}